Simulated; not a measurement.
{"formula": "CaTiTeO6", "space_group": "P312", "property": "large polarons", "method": {"name": "r²SCAN, by Fröhlich's model and Feynman's solution of it, from the band masses, the Born charges and the vibrations at Γ", "program": "dft", "known_error": "In our tests on six simple semiconductors and halides, the electrons' coupling lay within 20% of the value that follows from measurements in five (listed by Devreese, arXiv:cond-mat/0004497) and was half of it in CuCl (whose measured phonon we took from memory), and holes, edges of d or f bands and compounds of Pb, Bi or Po weren't tested."}, "notes": ["Spin–orbit coupling is left out. Where an edge is made of the levels of Te, other than s levels, it can change that carrier's mass severalfold, and the other values change with the mass.", "Masses are in electron masses, at the polar phonons' energy from each band edge, and α is the Fröhlich coupling. The model leaves out short-range forces, which can trap a carrier whatever its α.", "Here k is in the reciprocal vectors of the cell that is given.", "The remaining notes are on the crystal's structure and ground state.", "In a wide-gap oxide of Ti, V, Nb, Ta, Mo or W, the gap in r²SCAN is typically 0 to 15% below the measured edge of absorption, by our tests."], "values": {"electron_frohlich_coupling": 2.66, "electron_polaron_binding_meV": 193, "electron_polaron_mass_m_e": 1.6, "hole_frohlich_coupling": 6.6, "hole_polaron_binding_meV": null, "hole_polaron_mass_m_e": null, "mean_longitudinal_polar_phonon_meV": 72}, "structure": {"cell": {"a": 5.16, "c": 5.007}, "sites": [["Ca", "1a", 0, 0, 0], ["Ti", "1d", "1/3", "2/3", 0.5], ["Te", "1f", "2/3", "1/3", 0.5], ["O", "6l", 0.3758, 0.0061, 0.7131]], "relaxed_in": "r²SCAN", "starting_structure": "a calculated one, made by putting other elements into a structure from the Materials Project or the Crystallography Open Database and relaxing it with the learned potential PET-OMat"}, "ground_state": {"method": "r²SCAN", "program": "dft", "energy_above_hull_meV_per_atom": 0, "magnetic_order": "none"}, "notes_on_the_results": {"notes": ["ε∞ is 3.91 and ε₀ is 13.7, and 1/ε∞ − 1/ε₀, as a mean over directions, is 0.183. The longitudinal polar modes that screen most lie between 42 and 93 meV.", "Electrons, at Γ: the conductivity mass is 0.91, and α uses ⟨√m⟩² = 1.0. Summed over the polar modes, α is 2.66, and with a mean phonon of 70 meV the length √(ħ/2mω) is 7.4 Å. The polaron is bound by 193 meV, and its mass is 1.6. By direction and band, the masses run from about 0.69 to 2.8 or more, so one mass stands for them only roughly.", "Holes, at M: the conductivity mass is 5.2, and α uses ⟨√m⟩² = 6.8. Summed over the polar modes, α is 6.60, and with a mean phonon of 73 meV the length √(ħ/2mω) is 2.8 Å. The polaron is bound by 548 meV, and its mass is 78. By direction and band, the masses run from about 4.2 to 15 or more, so one mass stands for them only roughly. The polaron's binding and mass count as no value, since so strongly coupled a carrier may well trap itself and hop, which a large polaron's model doesn't describe. Another valley at a point near k = (0, 0, 0.48), 0.12 eV further from the gap, is left out."]}, "run_times": {"this_property": ["r²SCAN DFPT Γ-point phonons, permittivity and Born charges with their ground state (9 atoms, 96 k-points, further k-points of its own for the field's response): 18 s on 16 vCPUs (AMD EPYC).", "r²SCAN single point with band energies, 5 runs (9 atoms, 96 k-points): from 5 s (bands at 6 k-points) to 21 s (bands at 98 k-points) on 4 vCPUs, summing to 60 s.", "Together these used 8.8 vCPU-minutes."]}}